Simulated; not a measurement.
{"formula": "ZrZnPN", "space_group": "R-3m", "property": "effective masses", "method": {"name": "r²SCAN without spin–orbit coupling or phonons, as the bare bands' conductivity masses, averaged over each edge's carriers at 300 K", "program": "The DFT code and BoltzTraP2 26.3.1"}, "notes": ["A carrier's mass is the harmonic mean over directions.", "The distance to the next band is the least at one k-point, among the states within 0.1 eV of the edge.", "Spin–orbit coupling splits a degenerate valence top, and can make the holes' density-of-states mass lighter.", "Coordinates of k are in the reciprocal axes of the conventional cell."], "caution": "Some of these results are doubtful; see the notes after them.", "structure": {"cell": {"a": 3.751, "c": 29.814}, "sites": [["Zr", "6c", 0, 0, 0.1243], ["Zn", "6c", 0, 0, 0.3044], ["P", "6c", 0, 0, 0.3906], ["N", "6c", 0, 0, 0.1954]], "relaxed_in": "r²SCAN", "starting_structure": "a calculated one from the Alexandria database"}, "values": {"electron_mass_mₑ": 0.79, "electron_masses_by_direction_mₑ": {"in the ab plane": 0.57, "along c": 3.3}, "electron_density_of_states_mass_mₑ": 2.5, "effective_density_of_conduction_states_at_300_K_per_cm3": 9.8e+19, "conduction_bottom_at": "near k = (0.32, 0.32, 0)", "distance_to_the_next_conduction_band_eV": 0.96, "hole_mass_mₑ": 0.36, "hole_masses_by_direction_mₑ": {"in the ab plane": 0.27, "along c": 0.91}, "hole_density_of_states_mass_mₑ": 0.77, "effective_density_of_valence_states_at_300_K_per_cm3": 1.7e+19, "valence_top_at": "zone-boundary point k = (0, 0, 1.5)", "distance_to_the_next_valence_band_eV": 0.0}, "ground_state": {"method": "r²SCAN", "program": "dft", "energy_above_hull_meV_per_atom": 25, "magnetic_order": "none"}, "notes_on_the_results": {"notes": ["Two bands meet at the valence top, to within 5 meV.", "The gap of these bands, 0.19 eV, is well under HSE06's with spin–orbit coupling, 0.58, so a light band's mass is probably too light.", "The remaining notes are on the crystal's structure and ground state.", "In r²SCAN, a gap as narrow as this crystal's is often half the real one, or less."], "on_the_method": {"known_error": "These bands' gap is far from HSE06's, which our tests don't cover, and a light band's mass can then be off by a factor of two or more."}}, "run_times": {"this_property": ["r²SCAN single point with band energies, 4 runs (8 atoms, 242 k-points): from 6 s (bands at 2 k-points) to 19 s (bands at 172 k-points) on 4 vCPUs (Intel Xeon), summing to 54 s.", "r²SCAN single point with band energies, 3 runs (8 atoms, 242 k-points): from 8 s (bands at 256 k-points) to 16 s (bands at 320 k-points) on 16 vCPUs (Intel Xeon), summing to 37 s.", "BoltzTraP2, band interpolation and Boltzmann transport (8 atoms, 3 bands, 610 irreducible k-points): 36 s on 4 vCPUs (Intel Xeon).", "Together these used 16 vCPU-minutes."]}}